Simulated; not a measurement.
{"formula": "Ti2Pd2In", "space_group": "P4/mbm", "property": "optical response and colour of a metal", "method": {"name": "r²SCAN", "program": "dft", "known_error": "In our tests on 21 metals, its reflectance near 633 nm missed the measured one by 4 percentage points in the median, but by 19 to 28 in copper, TiN and AuAl₂, and in an earlier test by 38 in VN."}, "notes": ["The spectrum is that of independent particles, without local fields or spin–orbit coupling. The free electrons' damping isn't calculated, but taken as 0.1 eV. The transitions between bands are smeared by 0.1 eV, and their lifetimes, which would smooth peaks and dips, are left out.", "A reflectance is a flat surface's at normal incidence, and the colour is that of its mirror reflection in daylight. They and ε are means over polarisations. The film is free-standing and has that mean ε, and the sunlight is AM1.5G. The sphere is far smaller than the wavelength, and a value for a range is a mean over photon energy.", "These are the figures of the magnetic order that is given, and can change much with that order. The plasma energy and colour can be far off if the moments are false.", "The lowest plasmon is taken as the first energy at which ε₁ rises through zero with an ε₂ under 2, or under 5 if that zero is sharp. The strongest peak of energy loss can lie far higher. Over 8 eV ε₁ often grazes zero, so the plasmon can be many eV wide, and another zero could have counted. Its energy hasn't been tested against measurement."], "caution": "The crystal's structure or ground state is in some doubt; see the notes after the results.", "values": {"unscreened_plasma_energy_of_free_electrons_eV": 3.66, "least_unscreened_plasma_energy_over_polarisations_eV": 2.59, "polarisation_of_plasmon_and_onset": "along c", "lowest_plasmon_eV": 12.39, "interband_onset_eV": null, "reflectance_percent": {"450 nm": 55, "550 nm": 58, "633 nm": 60, "650 nm": 60}, "permittivity_at_633_nm": {"ε1": -2.9, "ε2": 27}, "interband_ε2": {"0.5 eV": 37, "0.75 eV": 36, "1 eV": 46, "1.25 eV": 37, "1.5 eV": 33, "2 eV": 26, "3 eV": 10, "5 eV": 11}, "plasmonic_quality_−ε1/ε2_at_633_nm": 0.11, "colour_CIELAB": {"L*": 81, "a*": -1, "b*": 4, "C*": 4}, "sunlight_absorbed_by_an_opaque_piece_percent": 41, "daylight_through_a_10_nm_film_percent": 20, "width_of_hyperbolic_range_eV": 0.0, "absorption_of_a_small_sphere_in_water_um2_per_um3": {"400 to 700 nm": 16, "700 to 1350 nm": 4.0}, "mean_interband_ε2_from_800_to_2500_nm": 38}, "structure": {"cell": {"a": 7.343, "c": 3.141}, "sites": [["Ti", "4g", 0.1673, 0.6673, 0], ["Pd", "4h", 0.3701, 0.8701, 0.5], ["In", "2b", 0, 0, 0.5]], "relaxed_in": "r²SCAN", "starting_structure": "a calculated one from the Alexandria database"}, "ground_state": {"method": "r²SCAN", "program": "dft", "energy_above_hull_meV_per_atom": 7, "magnetic_order": "ferromagnetic", "kind_of_order_is_decided_in_this_method": false}, "notes_on_the_results": {"notes": ["The free electrons' plasma energy is 3.66 eV (2.6 across c and 5.2 along c). The plasmon is given for light polarised along c, where the crystal conducts best. That polarisation's ε₁ first rises through zero at 1.78 eV, but with an ε₂ of 21 that is too damped to count as a plasmon. The lowest zero that is sharp, or has little loss, is the plasmon at 12.39 eV.", "Up to 8 eV, the mean ε₂ of the transitions between bands has local peaks of 47 at 1.0 eV and 15 at 4.5 eV. For light polarised along c, the ε₂ of the transitions between bands is already over 1 at 0.3 eV, the lowest energy that is looked at, so no onset is given. A clear window, in which it stays under 1 just above the plasmon, is looked for only where the plasmon lies under 5 eV.", "At 633 nm, by axis, ε is −4.9 + 29i across c and 1.2 + 23i along c. Depending on the polarisation, it reflects 63% across c and 55% along c, a contrast of 8 points.", "Between 0.5 and 5 eV, a small sphere of it in water absorbs with its most prominent peak at 2.99 eV, where its cross-section for each volume is 30 μm² per μm³ and ε is −1.1 + 8.6i for the polarisation that absorbs most. By 5 eV that cross-section has risen further, to 47. The sphere's plasmon needs ε₁ near −3.5 and a small ε₂.", "From 0.35 eV to 1.74 eV, ε₁ is negative for one polarisation and positive for another, and that is the widest of several such stretches. But to count as hyperbolic it has to be larger in size than ε₂ in both, and no such range is 0.05 eV wide. Within that stretch it comes nearest at 0.67 eV, where ε is 23 + 39i across c and −26 + 43i along c.", "The remaining notes are on the crystal's structure and ground state.", "The crystal lies 7 meV per atom above another structure of this formula, one built by analogy with a form of Ti₂Ni₂In, in space group P4_2/mnm.", "The magnetic order is undecided, since the lowest states are too close to rank with confidence. DFT often gives a metal weak moments that the real one lacks, so this one's may not be real."]}, "run_times": {"this_property": ["r²SCAN single point with independent-particle optics (10 atoms, 512 k-points, 167 bands, k·p interpolation between the k-points, spin-polarised): 4.0 min on 4 vCPUs (AMD EPYC)."]}}